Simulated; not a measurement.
{"formula": "Sc4NbCo5", "space_group": "P4/mmm", "property": "magnetic moments under pressure", "method": {"name": "r²SCAN, from cells of slightly less and more volume with the shape and atoms relaxed, at 0 K", "program": "dft", "known_error": "In our tests of r²SCAN on three strongly magnetic metals, the net moment's fall with pressure was within 12% of the measured one in two of them, but three times too small in YFe₂, and in 29 crystals whose d ln m/d ln V was 1 or more, another meta-GGA found no magnetic order in half, and typically differed by a factor of two in the rest."}, "notes": ["The remaining notes are on the crystal's structure and ground state.", "r²SCAN puts the magnetic metals Cr, Fe and Co too low in energy beside many of their compounds, so one that has been made can seem unstable, most of all where that element is among its competing phases.", "r²SCAN can give a metal moments that are too large, or that the real one lacks, and can choose the wrong order."], "caution": "The crystal's structure or ground state is in some doubt; see the notes after the results.", "values": {"log_moment_slope_with_log_volume": 1.65, "hydrostatic_bulk_modulus_GPa": 114}, "structure": {"cell": {"a": 3.125, "c": 15.791}, "sites": [["Sc", "2g", 0, 0, 0.202], ["Sc", "2g", 0, 0, 0.4003], ["Nb", "1a", 0, 0, 0], ["Co", "1d", 0.5, 0.5, 0.5], ["Co", "2h", 0.5, 0.5, 0.0888], ["Co", "2h", 0.5, 0.5, 0.2982]], "relaxed_in": "r²SCAN", "starting_structure": "a calculated one from the Alexandria database"}, "ground_state": {"method": "r²SCAN", "program": "dft", "energy_above_hull_meV_per_atom": 17, "magnetic_order": "antiferromagnetic", "kind_of_order_is_decided_in_this_method": false}, "notes_on_the_results": {"notes": ["With 2% less and more volume (steps of 0.02 in ln V), and the shape and atoms relaxed, in the same magnetic order, the pressure changes by +2.37 and −2.18 GPa, which is a bulk modulus of 114 GPa. Each 1% of volume changes a by 0.32% and c by 0.36%.", "The integral of the spin density's size, which is 1.01 μB per atom, changes by −3.30% when squeezed and by +3.28% when stretched, so d ln m/d ln V is 1.65.", "The remaining notes are on the crystal's structure and ground state.", "The magnetic order is undecided, since the lowest states are too close to rank with confidence."]}, "run_times": {"this_property": ["r²SCAN relaxation in a fixed cell, 5 runs (20 atoms, 288 k-points, spin-polarised): from 36 s (1 step) to 2.2 min (3 steps) on 16 vCPUs, summing to 5.8 min."]}}